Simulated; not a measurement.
{"material": "amorphous Sb₁₃As₁₁Si₆S₅₃.₉Se₁₆.₁", "family": "chalcogenide glasses", "design": {"Ge": 0, "As": 11, "Sb": 13, "Si": 6, "Ga": 0, "chalcogens": {"S": 77, "Se": 23}}, "nominal_atomic_percent": {"Sb": 13, "As": 11, "Si": 6, "S": 53.9, "Se": 16.1}, "method": "Two learned potentials were used, both NEPs fitted to r²SCAN-D3. The second is the first, fitted further with 1,739 structures of Sb with S, Se or Te. The first cooled 16 melts of about 400 atoms from 1400 K at 0.5 K/ps in LAMMPS. The second cooled 16 melts of about 400 atoms from 1400 K at 0.5 K/ps in LAMMPS. The melts were cooled under 0.1 GPa, which was then released. The density and the number density are the first potential's, at 300 K, over the 16 of its glasses that stayed amorphous. The neighbours are the second's, at 300 K, over the 16 of its own that stayed amorphous, and its density is given apart, as that hasn't been compared with measurements. The mean coordination counts an atom's neighbours, which lie within 1.18 times the sum of the covalent radii. The neighbours are counted in the same way. The rest are means over small cells of about 81 atoms, which the second potential quenched faster, at its own density. r²SCAN-D3 in the DFT code relaxed the atoms without spin, with the volume held, and HSE06 was run on the result. A gap lies between a cell's highest filled and lowest empty levels at Γ. The gap without tail states leaves about four orbitals per hundred atoms out of each band. The formation energy is from the elements' crystals, with no correction. The quench is many orders of magnitude faster than any real melt's, and the glass has no hydrogen or pores, so a deposited film may be denser or lighter. This composition may crystallise or unmix when it is really melted. The potentials' structures are approximate, which can leave the gaps a little too narrow, and the second's haven't been compared with measurements. No glass with Sb and without Ge was compared with measurements. In such selenides the first potential has given Sb four Se at 2.72 Å, where measured Ge–Ga–Sb–Se glasses have three at 2.58 Å, so its network, and with it the density, may be an artefact.", "check_against_measurements": {"summary": "This method's density was compared with 44 bulk chalcogenide glasses. It was 5% low on average and 12% low at worst, and a change between any two was off by 4.4% (root mean square). Between like glasses of one series it did no better than keeping the volume of an atom constant. The error follows the composition, for a reason that is unchecked. Ge–As–Se glasses with at most 25% Ge and at least 60% Se were 6 to 10% too light and GeS₂ 12%, while selenides with 33 to 40% Ge were within 2%, glasses with Ga within about 3%, and tellurides 0 to 5% too light. The number density is the same quantity over the known mean mass, so it has the same errors. No deposited film was compared, and nor was any gap, formation energy or coordination number.", "properties": {"density": {"bar": "met", "least_change_taken_as_resolved": "13%"}, "number density": {"bar": "met", "least_change_taken_as_resolved": "13%"}}}, "density_g_per_cm3": {"mean": 3.285, "standard_error": 0.006}, "atoms_per_nm3": {"mean": 35.486, "standard_error": 0.067}, "mean_coordination": {"mean": 2.378, "standard_error": 0.004}, "formation_energy_ev_per_atom": {"mean": -0.177, "standard_error": 0.003}, "r2scan_gap_ev": null, "r2scan_gap_without_tail_states_ev": {"mean": 2.015, "standard_error": 0.038}, "hse06_gap_ev": null, "hse06_gap_without_tail_states_ev": {"mean": 2.604, "standard_error": 0.038}, "each_glass_density_g_per_cm3": [3.285, 3.257, 3.293, 3.275, 3.294, 3.239, 3.277, 3.266, 3.314, 3.278, 3.281, 3.286, 3.27, 3.329, 3.339, 3.279], "neighbours": {"As": {"As": {"number": 0.006, "distance_angstrom": 2.599}, "Sb": {"number": 0.001, "distance_angstrom": 2.777}, "S": {"number": 2.435, "distance_angstrom": 2.296}, "Se": {"number": 0.578, "distance_angstrom": 2.442}}, "Sb": {"As": {"number": 0.001, "distance_angstrom": 2.777}, "Si": {"number": 0.004, "distance_angstrom": 2.917}, "S": {"number": 2.477, "distance_angstrom": 2.501}, "Se": {"number": 0.612, "distance_angstrom": 2.652}}, "Si": {"Sb": {"number": 0.008, "distance_angstrom": 2.917}, "Si": {"number": 0.021, "distance_angstrom": 2.58}, "S": {"number": 3.786, "distance_angstrom": 2.13}, "Se": {"number": 0.214, "distance_angstrom": 2.287}}, "S": {"As": {"number": 0.497, "distance_angstrom": 2.296}, "Sb": {"number": 0.598, "distance_angstrom": 2.501}, "Si": {"number": 0.422, "distance_angstrom": 2.13}, "S": {"number": 0.321, "distance_angstrom": 2.058}, "Se": {"number": 0.164, "distance_angstrom": 2.219}}, "Se": {"As": {"number": 0.395, "distance_angstrom": 2.442}, "Sb": {"number": 0.494, "distance_angstrom": 2.652}, "Si": {"number": 0.08, "distance_angstrom": 2.287}, "S": {"number": 0.55, "distance_angstrom": 2.219}, "Se": {"number": 0.487, "distance_angstrom": 2.359}}}, "small_cells": {"asked": 6, "relaxed": 6, "with_hse06": 6, "whose_relaxation_ended_early": 0, "with_crystalline_order": 0}, "second_potentials_density_g_per_cm3": {"mean": 3.309, "standard_error": 0.007}, "notes_on_the_results": {"why_null": "Values of r2scan_gap_ev and hse06_gap_ev that aren't known to be sound are left out."}, "run_times": ["the first learned potential's quench at 0.5 K/ps in LAMMPS, 4 melts to a run, 4 runs (399 to 401 atoms): 5,853 to 6,442 s each on 4 vCPUs (AMD EPYC).", "the second learned potential's quench at 0.5 K/ps in LAMMPS, 16 melts to a run: 7,952 s on 16 vCPUs (AMD EPYC).", "the second learned potential's quench of small cells in LAMMPS, 6 cells to a run: 111 s on 8 vCPUs (AMD EPYC).", "r²SCAN-D3 relaxation of the atoms in the DFT code, 6 cells to a run: 456 s on 16 vCPUs (Intel Xeon).", "HSE06 single point, 6 cells to a run: 186 s on 16 vCPUs (Intel Xeon).", "r²SCAN-D3 single point, 6 cells to a run: 146 s on 16 vCPUs (Intel Xeon)."]}